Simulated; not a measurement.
{"formula": "Na3ScF6", "space_group": "P2_1/c", "property": "relaxed structure and formation energy", "method": {"name": "r²SCAN", "program": "dft", "known_error": "On oxides and halides in our tests, it missed measured formation enthalpies by 0.07 eV per atom and volumes by 1% on average. Its competing phases and elements may have used one too. Put on one zero, their energies agreed within 0.13 meV per atom in nine of ten, but about one magnetic run in fifty ended in another state."}, "notes": ["A learned potential took the relaxation's first steps, and DFT finished it. No distortion of lower symmetry was looked for, except any that an order of spins or orbitals brings, so the crystal may be unstable against one.", "The hull is built from a list of measured and predicted phases of these elements, in the same method. Most of those were relaxed by a learned potential and then loosely by DFT, which in a few left the potential's cell as it was.", "In our tests the cohesive energies of 22 transition metals missed by 0.4 eV per atom on average, and a compound carries its elements' errors in proportion.", "A label such as Na1 counts that element's sites, in the structure's order.", "The formation energy is relative to bcc Na, hcp Sc (ferromagnetic in r²SCAN, unlike the real metal; the moments lower that metal by about 40 meV per Sc atom) and F₂ molecules.", "The gap of a halide in r²SCAN is typically 25 to 35% too narrow, by our tests."], "values": {"formation_energy_eV_per_atom": -3.519, "energy_above_hull_meV_per_atom": 0, "cohesive_energy_eV_per_atom": 4.77, "band_gap_eV": 7.95, "gap_is_direct": false, "least_direct_gap_eV": 7.97, "density_g_per_cm3": 2.94, "volume_Å3_per_atom": 12.89, "magnetic_order": "none", "dimensions_of_bonding": 3, "is_polar": false, "nearest_neighbours_Å": {"Sc–F": 2.01, "Na–F": 2.21}, "neighbours": {"Na1": "6 F (2 at 2.21, 2 at 2.28 and 2 at 2.32 Å) [NaF₆ octahedron, angles 83 to 97°]", "Na2": "8 F (7 at 2.28 to 2.73 and 1 at 3.08 Å) [1 more F at 3.46 Å]", "Sc": "6 F (2 at 2.01 and 4 at 2.02 Å) [ScF₆ octahedron]", "F1": "1 Sc at 2.01 Å and 4 Na (2 at 2.21 to 2.29 and 2 at 2.70 to 2.73 Å)", "F2": "1 Sc at 2.02 Å and 4 Na (3 at 2.28 to 2.53 and 1 at 3.08 Å)", "F3": "1 Sc at 2.02 Å and 3 Na (1 at 2.28 and 2 at 2.32 Å)"}, "shortest_distances_of_other_pairs_Å": {"Na–Na": 3.2, "Na–Sc": 3.3}, "lowest_mixture_of_other_formulas": [{"formula": "NaScF4", "space_group": "P3_1", "share_of_atoms": 0.6, "formation_energy_eV_per_atom": -3.865}, {"formula": "NaF", "space_group": "Fm-3m", "share_of_atoms": 0.4, "formation_energy_eV_per_atom": -2.951, "structure_is_from": "the Materials Project"}], "energy_above_that_mixture_meV_per_atom": -19}, "measured": ["Measured at an unlisted temperature: a = 5.602 Å, b = 5.803 Å, c = 9.807 Å and β = 124.11° (Bohnsack and Meyer, Zeitschrift für anorganische und allgemeine Chemie 622, 173, 1996; COD 1535389). The relaxed volume is 2.4% smaller. In the measured cell, the relaxed fractional coordinates put every atom within 0.06 Å of its measured place.", "Measured: density 2.87 g/cm³ (β, X-ray density, X-ray diffraction).", "Measured: volume 13.20 Å³/atom (diffraction)."], "structure": {"cell": {"a": 5.536, "b": 5.792, "c": 9.666, "beta": 123.73}, "sites": [["Na", "2a", 0, 0, 0], ["Na", "4e", 0.221, 0.0596, 0.7399], ["Sc", "2d", 0.5, 0, 0.5], ["F", "4e", 0.1474, 0.1792, 0.4455], ["F", "4e", 0.2483, 0.7137, 0.4198], ["F", "4e", 0.3966, 0.0682, 0.2681]], "relaxed_in": "r²SCAN", "before_relaxation": {"source": "a measured one from the Crystallography Open Database", "space_group": "P2_1/c", "cell": {"a": 5.602, "b": 5.803, "c": 9.807, "beta": 124.11}, "sites": [["Na", "2a", 0, 0, 0], ["Na", "4e", 0.2292, 0.0531, 0.7431], ["Sc", "2d", 0.5, 0, 0.5], ["F", "4e", 0.1511, 0.1774, 0.4467], ["F", "4e", 0.2561, 0.713, 0.4246], ["F", "4e", 0.3918, 0.0652, 0.27]]}}, "notes_on_the_results": {"notes": ["Through its 6 F, Na1 shares faces with 2 Na, edges with 4 Na, and corners with 2 Na (Na–F–Na 114°) and 6 Sc. Through its 8 F, Na2 shares faces with 1 Na and 1 Sc, edges with 6 Na and 2 Sc, and corners with 7 Na and 1 Sc. Through its 6 F, Sc shares faces with 2 Na, edges with 4 Na, and corners with 8 Na.", "Learned potentials relaxed some other structures of this formula and put them higher, and DFT didn't calculate them. The nearest is in space group Fm-3m, and is estimated to lie about 120 meV per atom higher.", "The relaxed crystal is itself among the listed phases, one from the Materials Project, and the Materials Project or the COD lists a sample in its space group.", "No moments survive from a start with parallel spins.", "The band gap is indirect, from a point near k = (0, 0.2, 0.33) to Γ. The least direct gap lies at Γ. Here k is in the reciprocal axes of the conventional cell."]}, "run_times": {"relaxation_and_ground_state": ["r²SCAN single point (20 atoms, 36 k-points, spin-polarised): 15 s on 4 vCPUs (AMD EPYC).", "r²SCAN single point (20 atoms, 150 k-points): 8 s on 16 vCPUs (AMD EPYC).", "r²SCAN relaxation (20 atoms, 36 k-points, 4 steps): 7 s on 16 vCPUs (AMD EPYC).", "r²SCAN single point with band energies, 2 runs (20 atoms, 36 k-points): 8 s (bands at 45 k-points) and 11 s (bands at 97 k-points) on 16 vCPUs (AMD EPYC).", "Together these used 10 vCPU-minutes."]}}